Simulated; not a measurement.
{"formula": "WMo5", "space_group": "Cmmm", "property": "relaxed structure and formation energy", "method": {"name": "r²SCAN", "program": "dft", "known_error": "On alloys and other crystals with few anions or none in our tests, it missed measured formation enthalpies by 0.05 eV per atom and volumes by 1.5% on average. Its competing phases and elements may have used any of our builds. Put on one zero, their energies agreed within 0.13 meV per atom in nine of ten, but about one magnetic run in fifty ended in another state."}, "notes": ["A learned potential took the relaxation's first steps, and DFT finished it. No distortion of lower symmetry was looked for, except any that an order of spins or orbitals brings, so the crystal may be unstable against one.", "The values with spin–orbit coupling rest on a further run, with no atom moved. All the others leave it out.", "The hull is built from a list of measured and predicted phases of these elements, in the same method. Most of those were relaxed by a learned potential and then loosely by DFT, which in a few left the potential's cell as it was.", "In our tests the cohesive energies of 22 transition metals missed by 0.4 eV per atom on average, and a compound carries its elements' errors in proportion.", "The states at the Fermi level are averaged over about 0.1 eV.", "A label such as Mo1 counts that element's sites, in the structure's order.", "The formation energy is relative to bcc W and bcc Mo."], "structure": {"cell": {"a": 4.463, "b": 13.374, "c": 3.153}, "sites": [["W", "2a", 0, 0, 0], ["Mo", "2c", 0.5, 0, 0.5], ["Mo", "4i", 0, 0.3333, 0], ["Mo", "4j", 0, 0.1669, 0.5]], "relaxed_in": "r²SCAN", "before_relaxation": {"source": "a calculated one from the Alexandria database", "space_group": "Cmmm", "cell": {"a": 4.475, "b": 13.44, "c": 3.174}, "sites": [["W", "2a", 0, 0, 0], ["Mo", "2c", 0.5, 0, 0.5], ["Mo", "4i", 0, 0.3333, 0], ["Mo", "4j", 0, 0.1668, 0.5]]}}, "values": {"formation_energy_eV_per_atom": -0.001, "energy_above_hull_meV_per_atom": 1, "cohesive_energy_eV_per_atom": 6.02, "band_gap_eV": 0.0, "states_at_fermi_level_per_eV_per_atom": 0.5, "unenhanced_sommerfeld_coefficient_mJ_per_K2_per_mol_of_atoms": 1.19, "density_g_per_cm3": 11.71, "volume_Å3_per_atom": 15.69, "magnetic_order": "none", "formation_energy_with_spin_orbit_eV_per_atom": 0.003, "band_gap_with_spin_orbit_eV": 0.0, "states_at_fermi_level_with_spin_orbit_per_eV_per_atom": 0.5, "dimensions_of_bonding": 3, "is_polar": false, "nearest_neighbours_Å": {"Mo–Mo": 2.73, "W–Mo": 2.73}, "neighbours": {"W": "12 Mo (8 at 2.73 and 4 at 3.15 Å) and 2 W at 3.15 Å", "Mo1": "10 Mo (4 at 2.73, 2 at 3.15 and 4 at 3.16 Å) and 4 W at 2.73 Å", "Mo2": "12 Mo (8 at 2.73 and 4 at 3.15 Å) and 2 W at 3.15 Å", "Mo3": "12 Mo (6 at 2.73, 4 at 3.15 and 2 at 3.16 Å) and 2 W at 2.73 Å"}, "lowest_mixture_of_other_formulas": [{"formula": "Mo", "share_of_atoms": 0.667}, {"formula": "WMo", "space_group": "Pm-3m", "share_of_atoms": 0.333, "formation_energy_eV_per_atom": -0.008, "structure_is_from": "OQMD"}], "energy_above_that_mixture_meV_per_atom": 1}, "notes_on_the_results": {"notes": ["Another structure of this formula, one from Alexandria in space group Cmmm too, lies 4 meV per atom above the crystal, which counts as a tie, and has nearly the same volume.", "No lower state came from starting with parallel spins."]}, "run_times": {"relaxation_and_ground_state": ["The learned potential PET-MAD, first guess at the structure, which DFT may not use (6 atoms): 12 s on 4 vCPUs (AMD EPYC).", "r²SCAN single point, 5 runs (6 atoms): from 8 s (105 k-points, spin-polarised) to 15 s (936 k-points) on 4 vCPUs (AMD EPYC), summing to 57 s.", "r²SCAN relaxation (6 atoms, 384 k-points, 6 steps): 23 s on 4 vCPUs (AMD EPYC).", "r²SCAN relaxation (6 atoms, 936 k-points, 5 steps): 15 s on 16 vCPUs (AMD EPYC).", "r²SCAN single point with band energies (6 atoms, 486 k-points, bands at 367 k-points): 8 s on 16 vCPUs (AMD EPYC).", "r²SCAN single point with density of states (6 atoms, 243 k-points, 1,944-point k-mesh for the density of states): 14 s on 4 vCPUs (AMD EPYC).", "r²SCAN+SOC single point with density of states (6 atoms, 243 k-points, 1,944-point k-mesh for the density of states): 20 s on 16 vCPUs (AMD EPYC).", "Together these used 19 vCPU-minutes."]}}